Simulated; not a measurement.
{"formula": "Cr2B", "space_group": "Fddd", "property": "dilute substitutional solute", "of": {"solute": "S"}, "method": {"name": "r²SCAN supercell, relaxed in a fixed cell and corrected for its strain", "program": "dft", "known_error": "In pure non-magnetic metals, plain r²SCAN missed 22 measured heats of solution by 0.13 eV on average and up to 0.5, 32 changes of volume by 0.6 Å³ and up to 3.8, with transition metals' the worst, and 18 bindings with a vacancy by 0.07 eV and up to 0.2, and all three heats at saturation were 0.3 to 0.7 eV too high; no compound was checked; no magnet was checked in this functional."}, "notes": ["One atom of S took the place of one of B or Cr in an antiferromagnetic supercell of 96 atoms that repeats every 9.7 Å, and the atoms were relaxed in the fixed cell. Each of three unlike sites was calculated.", "An element's sites are numbered in the order in which the structure lists them.", "The remaining notes are on the crystal's structure and ground state.", "r²SCAN puts the magnetic metals Cr, Fe and Co too low in energy beside many of their compounds, so one that has been made can seem unstable, most of all where that element is among its competing phases.", "r²SCAN can give a metal moments that are too large, or that the real one lacks, and can choose the wrong order."], "caution": "The crystal's structure or ground state is in some doubt; see the notes after the results.", "values": {"replaces": "B", "heat_of_solution_from_its_element_eV": 0.4, "chemical_potential_of_the_replaced_atom_for_that_heat_from_its_element_eV": -0.85, "heat_of_solution_at_saturation_eV": 2.19, "change_of_volume_Å3_per_solute_atom": 3.8}, "structure": {"origin_choice": 2, "cell": {"a": 4.228, "b": 7.338, "c": 14.582}, "sites": [["Cr", "16f", 0.125, 0.2908, 0.125], ["Cr", "16g", 0.125, 0.125, 0.5412], ["B", "16g", 0.125, 0.125, 0.2505]], "relaxed_in": "r²SCAN", "starting_structure": "a calculated one from the Materials Project"}, "ground_state": {"method": "r²SCAN", "program": "dft", "energy_above_hull_meV_per_atom": 58, "magnetic_order": "antiferromagnetic"}, "notes_on_the_results": {"notes": ["Its heat of solution on B is 0.40 eV, counted from orthorhombic S₈ (space group Fddd). By these energies the host lies above a mixture of other phases, and so can't grow in equilibrium. The conditions that those would set stand in for its growth, with a chemical potential, counted from the element at 0 K, of −0.85 eV for B. The heat would be 2.42 eV on Cr2 and 2.73 eV on Cr1. At saturation the heat on B is 2.19 eV, with chemical potentials, counted from the elements at 0 K, of −1.79 eV for S and −0.85 eV for B, in equilibrium with elemental Cr, solid CrB from the Materials Project and solid Cr₅S₆ from the Materials Project. The higher the heat at saturation, the less dissolves. The host lies 58 meV per atom above its competing phases of other formulas, and is taken as level with them for the chemical potentials, which is a convention: setting them by the host and some of those phases could move a heat by many times that much.", "With the S on B, relaxing moves the nearest atoms: 2 B by 0.18 Å outwards; 8 Cr by 0.05 Å outwards on average. The S stays on the site, and as nearest neighbours has 8 Cr at 2.25 Å and 2 B at 2.29 Å. By the cell's stress and the host's bulk modulus, each atom of S would swell the crystal by 3.8 Å³, or 40% of a mean atom's volume. The S itself has next to no moment. The cell has a net moment of 0.11 μB.", "On Cr2 the S would change the volume by +3.7 Å³, and has 4 B at 2.19 to 2.64 Å and 6 Cr at 2.25 to 2.59 Å. On Cr1 it would change the volume by +2.9 Å³, and has 4 B at 2.10 to 2.69 Å and 6 Cr at 2.27 to 2.65 Å.", "No site between the atoms was calculated. Each cell was relaxed again after the S had been pushed 0.3 Å off its place, so that no symmetry could hold it. That gained no more than 0.02 eV. A lower form may still have been missed. Zero-point motion and the entropy of vibrations are left out.", "The remaining notes are on the crystal's structure and ground state.", "In its magnetic order, a distortion shifts atoms by up to 0.02 Å, which is averaged out in the structure that is given."]}, "run_times": {"this_property": ["Choice of a supercell: 2 s on 16 vCPUs (AMD EPYC).", "r²SCAN single point (12 atoms, 1,280 k-points, spin-polarised): 2.3 min on 16 vCPUs (AMD EPYC).", "r²SCAN single point, 2 runs (12 atoms, 1,280 k-points, spin-polarised): 2.0 to 2.3 min each on 16 vCPUs (AMD EPYC).", "r²SCAN single point, 5 runs (96 atoms, 160 k-points, spin-polarised): 12 to 14 min each on 32 vCPUs (AMD EPYC), summing to 66 min.", "r²SCAN relaxation in a fixed cell, 9 runs (96 atoms, 24 k-points, spin-polarised): from 5.3 min (5 steps) to 10 min (8 steps) on 16 vCPUs (AMD EPYC), summing to 75 min.", "Together these used 57 vCPU-hours.", "Its runs, timed or not, include those on the perfect crystal, but not any shared ones behind its elements' energies and its competing phases."]}}